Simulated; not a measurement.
{"formula": "IrO(Se2O5)(SeO3)", "space_group": "Cc", "property": "electric field gradients and quadrupole couplings", "method": {"name": "r²SCAN+rVV10", "program": "dft", "known_error": "These runs use the DFT code's usual PAW data, as the ground state did."}, "notes": ["The gradients are for atoms at rest. Vzz is the tensor's principal value of largest size. A coupling is the size of eQVzz/h, for the isotope's tabulated quadrupole moment Q (Stone, IAEA, INDC(NDS)-0833, 2021). A site's number counts its element's sites in the structure's order.", "Spin–orbit coupling is left out, which can move the gradients at and beside Ir. In our tests it moved some heavy elements' by next to nothing, and Bi's in Bi₂Se₃ by over half.", "The gradients are those of the magnetic state, whose order, uneven filling of the orbitals or slight distortion can give a site a gradient or an asymmetry that the structure's symmetry forbids. Where it makes a site's atoms differ, the largest is given. An NQR line leaves out the hyperfine field of that order, which would split it.", "The gradient at Ir depends on how its open d shell is filled, which spin–orbit coupling, left out here, can change. In our tests on four salts of Fe with nearly degenerate d orbitals, the splittings were mostly 1.6 to 3 times too large.", "The remaining notes are on the crystal's structure and ground state.", "Without a U, the gap in r²SCAN+rVV10 of a compound with moments on an open d shell can be several times too narrow.", "The magnetic orders were compared without spin–orbit coupling, which is strong on Ir, and can change which is lowest.", "r²SCAN+rVV10 can choose the wrong magnetic order, or give one to a crystal that really has none."], "values": {"sites": {"Ir": {"Vzz_1e21_V_per_m2": -16.9, "asymmetry": 0.66, "Vzz_axis": "at 75° to its shortest bond (to O)", "isotope": "191Ir", "quadrupole_coupling_size_MHz": 334, "highest_NQR_line_MHz": 179}, "Se1": {"Vzz_1e21_V_per_m2": -35.0, "asymmetry": 0.28}, "Se2": {"Vzz_1e21_V_per_m2": -41.2, "asymmetry": 0.4}, "Se3": {"Vzz_1e21_V_per_m2": -33.4, "asymmetry": 0.23}, "O1": {"Vzz_1e21_V_per_m2": 15.2, "asymmetry": 0.53, "isotope": "17O", "quadrupole_coupling_size_MHz": 9.39, "highest_NQR_line_MHz": 2.68}, "O2": {"Vzz_1e21_V_per_m2": 3.45, "asymmetry": 0.64, "isotope": "17O", "quadrupole_coupling_size_MHz": 2.14, "highest_NQR_line_MHz": 0.599}, "O3": {"Vzz_1e21_V_per_m2": 12.8, "asymmetry": 0.26, "isotope": "17O", "quadrupole_coupling_size_MHz": 7.91, "highest_NQR_line_MHz": 2.34}, "O4": {"Vzz_1e21_V_per_m2": 12.7, "asymmetry": 0.19, "isotope": "17O", "quadrupole_coupling_size_MHz": 7.89, "highest_NQR_line_MHz": 2.35}, "O5": {"Vzz_1e21_V_per_m2": 16.3, "asymmetry": 0.67, "isotope": "17O", "quadrupole_coupling_size_MHz": 10.1, "highest_NQR_line_MHz": 2.81}, "O6": {"Vzz_1e21_V_per_m2": 13.9, "asymmetry": 0.1, "isotope": "17O", "quadrupole_coupling_size_MHz": 8.62, "highest_NQR_line_MHz": 2.58}, "O7": {"Vzz_1e21_V_per_m2": 14.3, "asymmetry": 0.75, "isotope": "17O", "quadrupole_coupling_size_MHz": 8.84, "highest_NQR_line_MHz": 2.44}, "O8": {"Vzz_1e21_V_per_m2": 13.0, "asymmetry": 0.79, "isotope": "17O", "quadrupole_coupling_size_MHz": 8.07, "highest_NQR_line_MHz": 2.21}, "O9": {"Vzz_1e21_V_per_m2": 13.2, "asymmetry": 0.68, "isotope": "17O", "quadrupole_coupling_size_MHz": 8.18, "highest_NQR_line_MHz": 2.28}}}, "structure": {"cell": {"a": 13.622, "b": 6.416, "c": 9.042, "beta": 115.46}, "sites": [["Ir", "4a", 0, 0.2416, 0], ["Se", "4a", 0.1087, 0.1571, 0.3972], ["Se", "4a", 0.2632, 0.4385, 0.8318], ["Se", "4a", 0.3858, 0.0983, 0.1251], ["O", "4a", 0.0378, 0.0549, 0.4987], ["O", "4a", 0.1353, 0.3282, 0.0921], ["O", "4a", 0.1847, 0.0262, 0.8783], ["O", "4a", 0.2873, 0.2914, 0.7071], ["O", "4a", 0.3465, 0.3467, 0.0422], ["O", "4a", 0.3459, 0.3366, 0.3687], ["O", "4a", 0.4425, 0.0277, 0.9946], ["O", "4a", 0.4907, 0.3094, 0.7025], ["O", "4a", 0.5022, 0.1919, 0.2829]], "relaxed_in": "r²SCAN+rVV10", "starting_structure": "a calculated one from the Alexandria database"}, "ground_state": {"method": "r²SCAN+rVV10", "program": "dft", "energy_above_hull_meV_per_atom": 110, "magnetic_order": "ferromagnetic"}, "notes_on_the_results": {"notes": ["By Löwdin's projections in the DFT code, Ir's d orbitals hold 6.68 electrons, and dxy + dx²−y² − (dxz + dyz)/2 − dz² is −0.32, with z along the axis of Vzz. These counts move charge from anions to cations, so they compare only between sites with like neighbours, and to about 0.03 electron. A positive imbalance makes Vzz more positive, but uneven p orbitals, which aren't counted, often outweigh it.", "The gradient at Ir is less sure than the known error says.", "The remaining notes are on the crystal's structure and ground state.", "We don't give the band gap with spin–orbit coupling, which is in doubt."]}, "run_times": {"this_property": ["r²SCAN+rVV10 single point with electric field gradients (26 atoms, 108 k-points, spin-polarised): 46 s on 16 vCPUs (Intel Xeon).", "r²SCAN+rVV10 single point (26 atoms, 108 k-points, spin-polarised): 2.3 min on 16 vCPUs (AMD EPYC).", "Together these used 49 vCPU-minutes."]}}